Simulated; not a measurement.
{"material": "amorphous SiO₂/largely crystalline HfO₂ with an oxide layer of 50% Al and 50% Zr", "family": "dipole layers between amorphous silica and largely crystalline hafnia", "design": {"dopant": "Al", "codopant": "Zr", "share": 50}, "added_cations_1e14_per_cm2": {"Al": 3.63, "Zr": 3.63}, "method": "Learned potentials made this structure. NEP89 quenched the two films, and PET-MAD relaxed them, and then, with every mass set to 25 u, melted the middle of the stack at 5000 K, held it at 3200 K for 4.5 ps, cooled it to 1400 K in 9 ps and then to 100 K, and relaxed it. r²SCAN at 500 eV (PAW, Γ point, dipole correction) then relaxed it for up to 12 steps, towards 0.12 eV/Å. Atoms tagged 0 stayed where the potentials put them, and those tagged 2 moved as one body. The undoped stacks' and crystalline oxides' values were calculated beforehand in the DFT code, with the same PAW files. A threshold shift is the vacuum step of a blank, which is the same stack with a layer of HfO₂, less this stack's.", "check_against_measurements": "This method missed its check: for six elements, differences between mean shifts were 0.32 V off, where 0.25 was allowed and predicting no change gives 0.44. That supports a large change's direction, and not its size. The other quantities are unchecked. Measured with Al alone, in other stacks: +40 mV for each 10¹⁴/cm² (Suarez-Segovia et al., IEEE Electron Device Letters), and +0.12 V for 0.56 nm of its oxide (Zheng et al., IEEE Transactions on Electron Devices, 2022). No measured shift was compared for Zr.", "limits": "There is no silicon channel, gate metal or fixed charge, and the layer was put at the interface by hand. The potentials have no explicit long-range electrostatics. PET-MAD's energies favour large dipoles more than r²SCAN's do, so it probably exaggerates differences between layers. The slab's free faces can set its gap. The melt's height is fixed by an assumed volume for each oxide, which the added thickness mostly repeats.", "note": "This is one small glass. Its step scatters from glass to glass by 0.6 to 1.2 V, depending on the layer, so only the mean of many is a prediction. A state's shares are as the DFT code divides it among the atoms, and another division would give other shares.", "zero_of_the_shifts": "The blank only adds HfO₂ to HfO₂, which should shift nothing, yet its vacuum step lies 0.26 ± 0.05 V from that of the stack with no layer, for an unknown cause. So the zero of these shifts is unsure by about that much, and those from the blank were mostly more negative than the measured ones.", "threshold_shift_of_all_cells_V": {"mean": 0.092, "standard_error": 0.076, "cells": 128, "mean_from_the_stack_with_no_layer": 0.357}, "r2SCAN": {"vacuum_step_hafnia_less_silica_eV": -1.124, "slab_gap_eV": 3.969, "highest_filled_state_shares": {"O": 0.95, "Si": 0.02, "Hf": 0.02, "Al": 0.01, "Zr": 0.0}, "lowest_empty_state_shares": {"O": 0.35, "Si": 0.01, "Hf": 0.03, "Al": 0.0, "Zr": 0.61}, "threshold_shift_V": -0.552, "largest_force_left_eV_per_angstrom": 0.071, "dopants": {"Al": {"effective_coordination_number": 4.16, "oxygen_bond_angstrom": 1.784, "share_of_its_oxygens_on_Si": 0.27, "share_of_its_oxygens_on_Hf": 0.67}, "Zr": {"effective_coordination_number": 4.83, "oxygen_bond_angstrom": 2.046, "share_of_its_oxygens_on_Si": 0.47, "share_of_its_oxygens_on_Hf": 0.47}}, "Si_O_Si_bridges": 43, "oxygens_on_one_Si": 10, "O_O_bonds": 0}, "structure_from_the_learned_potentials": {"cell_angstrom": [10.5, 10.5, 29.0], "elements": "O O O O Si O O Si Si Si O O Si O O O O Si Si O O O O O Si Si O Si O O O O O Si Si Si O Si Si Si Si O O O O O O Si O O O O O O O O O O Si Si Si O O Si O O Si O O O Si O O O Hf O O Hf O O O Hf O O Hf O Hf Hf O O O O Hf Hf Hf O O O Hf Hf O O O O O O O Hf Hf Hf Hf O O Hf Hf O O O O Hf O O Hf Hf O Hf O Hf O O O Hf O O O O O O Hf O O O O O O Al Zr O O O O O O O O O Zr Zr O Al Zr O O Al Al O", "tags": "0100101111100111011011101001101010000000011100100110101000010000011011102121121212222122211211122112222222111111122211111211211212121212222212111111111111111111111111", "positions_angstrom": [[6.782, 2.084, 7.598], [9.298, 8.064, 10.939], [2.41, 1.189, 8.396], [6.141, 0.869, 5.358], [10.317, 7.142, 11.867], [6.708, 7.78, 6.627], [5.082, 7.224, 12.324], [9.893, 2.488, 11.013], [9.756, 5.116, 9.798], [6.402, 8.157, 11.994], [1.73, 9.845, 14.591], [4.824, 8.987, 5.479], [7.979, 6.825, 7.045], [6.135, 9.737, 12.086], [4.685, 5.911, 10.221], [0.28, 5.962, 10.796], [10.348, 5.186, 8.28], [2.832, 0.274, 9.735], [8.219, 7.392, 9.934], [9.706, 1.882, 8.001], [0.898, 3.14, 11.12], [5.148, 4.674, 12.629], [8.299, 5.798, 10.094], [5.014, 4.557, 7.795], [5.448, 0.434, 11.206], [10.426, 5.354, 6.665], [1.465, 5.712, 6.213], [9.696, 1.613, 13.744], [2.102, 9.364, 9.452], [2.702, 5.34, 8.491], [9.26, 3.609, 10.071], [10.083, 3.88, 6.108], [0.305, 2.53, 14.433], [9.359, 0.531, 8.835], [7.016, 2.098, 5.985], [4.957, 0.007, 6.087], [5.346, 5.989, 5.537], [6.513, 0.741, 8.455], [1.21, 9.049, 8.119], [5.143, 7.518, 6.146], [9.977, 2.309, 6.454], [6.782, 7.912, 10.438], [0.785, 8.292, 12.534], [9.68, 6.367, 13.142], [9.336, 6.486, 6.169], [7.905, 10.429, 8.474], [4.281, 10.27, 10.287], [2.366, 6.455, 7.364], [0.948, 1.643, 6.119], [7.28, 7.49, 13.193], [6.31, 1.136, 10.015], [7.331, 5.355, 7.234], [9.811, 8.841, 14.736], [8.602, 1.874, 5.645], [3.531, 3.659, 10.165], [1.222, 7.476, 7.909], [6.362, 3.542, 5.585], [3.753, 7.246, 7.01], [2.174, 0.802, 6.799], [4.32, 5.854, 11.803], [5.979, 4.816, 6.515], [10.334, 9.829, 8.394], [5.356, 10.391, 7.684], [4.13, 4.898, 9.112], [1.809, 9.721, 6.771], [2.891, 6.021, 12.5], [2.487, 2.868, 11.183], [3.577, 0.885, 5.979], [9.678, 1.015, 10.345], [2.85, 3.152, 12.77], [0.47, 9.427, 13.713], [8.545, 7.534, 8.365], [7.713, 5.654, 21.815], [2.601, 6.949, 20.018], [2.461, 6.773, 22.112], [3.096, 2.231, 15.062], [2.003, 4.862, 14.933], [9.463, 1.522, 22.113], [5.902, 5.089, 17.972], [7.711, 8.18, 21.623], [6.054, 9.594, 20.0], [4.211, 4.19, 23.212], [4.203, 2.933, 21.629], [5.961, 8.146, 23.575], [2.461, 1.524, 22.113], [9.248, 7.024, 19.931], [5.963, 6.772, 22.107], [4.21, 9.439, 23.21], [2.464, 5.339, 23.642], [4.344, 2.766, 17.464], [8.511, 1.273, 14.8], [0.708, 8.18, 21.626], [7.563, 5.934, 19.108], [4.135, 9.217, 19.701], [5.474, 7.98, 16.532], [5.964, 5.338, 23.635], [0.709, 2.93, 21.63], [0.714, 5.564, 18.683], [4.059, 5.865, 18.994], [5.962, 1.522, 22.112], [9.462, 2.895, 23.583], [2.459, 8.146, 23.581], [5.961, 0.086, 23.638], [2.462, 0.088, 23.639], [4.211, 0.407, 21.819], [7.711, 2.93, 21.627], [6.004, 1.998, 19.989], [0.995, 3.789, 19.567], [7.866, 2.309, 19.235], [0.855, 0.537, 18.936], [1.268, 5.994, 16.697], [1.755, 0.159, 17.116], [9.594, 1.572, 19.991], [0.711, 9.435, 23.21], [7.712, 9.434, 23.208], [9.462, 0.085, 23.64], [3.21, 5.739, 17.289], [1.853, 7.377, 15.245], [5.904, 6.376, 20.089], [7.886, 9.149, 19.418], [7.341, 7.752, 18.127], [7.712, 0.405, 21.821], [3.642, 0.864, 16.544], [4.114, 2.346, 19.415], [9.461, 8.143, 23.578], [0.733, 7.789, 19.419], [3.012, 4.14, 19.548], [7.713, 4.188, 23.208], [4.542, 7.86, 18.327], [9.46, 5.337, 23.637], [1.224, 7.951, 17.48], [0.712, 4.187, 23.214], [2.297, 1.653, 20.046], [5.96, 2.898, 23.58], [2.07, 9.507, 19.64], [0.712, 0.404, 21.82], [0.714, 5.652, 21.821], [2.46, 2.897, 23.585], [9.463, 6.771, 22.108], [4.203, 8.182, 21.625], [10.002, 9.478, 19.205], [4.21, 5.656, 21.82], [6.613, 9.436, 16.049], [9.838, 6.008, 16.115], [8.508, 4.187, 19.162], [5.756, 3.712, 16.874], [4.722, 2.673, 13.875], [5.43, 1.338, 15.371], [7.866, 0.358, 18.21], [2.47, 1.267, 10.946], [10.309, 0.262, 13.071], [6.997, 6.672, 15.654], [3.852, 9.329, 16.206], [9.146, 2.441, 12.444], [5.116, 1.547, 12.318], [7.1, 2.626, 17.284], [5.978, 5.977, 14.099], [8.932, 7.118, 14.828], [0.773, 2.535, 18.18], [1.833, 3.231, 14.314], [7.255, 0.805, 16.226], [4.434, 6.806, 14.927], [5.722, 4.095, 15.115], [2.015, 8.984, 16.13], [2.761, 6.324, 14.236], [4.148, 0.461, 18.522]]}, "structure_after_r2SCAN": {"cell_angstrom": [10.5, 10.5, 29.0], "elements": "O O O O Si O O Si Si Si O O Si O O O O Si Si O O O O O Si Si O Si O O O O O Si Si Si O Si Si Si Si O O O O O O Si O O O O O O O O O O Si Si Si O O Si O O Si O O O Si O O O Hf O O Hf O O O Hf O O Hf O Hf Hf O O O O Hf Hf Hf O O O Hf Hf O O O O O O O Hf Hf Hf Hf O O Hf Hf O O O O Hf O O Hf Hf O Hf O Hf O O O Hf O O O O O O Hf O O O O O O Al Zr O O O O O O O O O Zr Zr O Al Zr O O Al Al O", "tags": "0100101111100111011011101001101010000000011100100110101000010000011011102121121212222122211211122112222222111111122211111211211212121212222212111111111111111111111111", "positions_angstrom": [[6.782, 2.084, 7.598], [9.506, 8.175, 10.838], [2.41, 1.189, 8.396], [6.141, 0.869, 5.358], [10.518, 7.269, 11.785], [6.708, 7.78, 6.627], [5.335, 7.276, 12.206], [9.958, 2.545, 10.949], [9.808, 5.18, 9.819], [6.561, 8.335, 11.969], [2.09, 10.002, 14.354], [4.824, 8.987, 5.479], [7.979, 6.825, 7.045], [6.154, 9.872, 12.118], [4.754, 5.966, 10.122], [0.397, 6.015, 10.757], [10.348, 5.186, 8.28], [2.847, 0.279, 9.736], [8.344, 7.498, 9.942], [9.706, 1.882, 8.001], [0.976, 3.174, 10.96], [5.282, 4.772, 12.536], [8.387, 5.912, 10.209], [5.014, 4.557, 7.795], [5.448, 0.498, 11.177], [10.426, 5.354, 6.665], [1.465, 5.712, 6.213], [9.973, 1.733, 13.66], [2.112, 9.372, 9.444], [2.702, 5.34, 8.491], [9.267, 3.684, 10.074], [10.083, 3.88, 6.108], [0.522, 2.691, 14.379], [9.359, 0.531, 8.835], [7.016, 2.098, 5.985], [4.957, 0.007, 6.087], [5.346, 5.989, 5.537], [6.513, 0.741, 8.455], [1.21, 9.049, 8.119], [5.143, 7.518, 6.146], [9.977, 2.309, 6.454], [6.962, 8.152, 10.416], [1.021, 8.433, 12.365], [9.879, 6.569, 13.104], [9.336, 6.486, 6.169], [7.905, 10.429, 8.474], [4.302, 10.274, 10.275], [2.366, 6.455, 7.364], [0.948, 1.643, 6.119], [7.499, 7.722, 13.134], [6.316, 1.176, 9.99], [7.331, 5.355, 7.234], [10.155, 9.048, 14.612], [8.602, 1.874, 5.645], [3.613, 3.645, 10.108], [1.222, 7.476, 7.909], [6.362, 3.542, 5.585], [3.753, 7.246, 7.01], [2.174, 0.802, 6.799], [4.484, 5.967, 11.714], [5.979, 4.816, 6.515], [10.334, 9.829, 8.394], [5.356, 10.391, 7.684], [4.13, 4.898, 9.112], [1.809, 9.721, 6.771], [3.061, 6.195, 12.383], [2.555, 2.896, 11.134], [3.577, 0.885, 5.979], [9.669, 1.061, 10.332], [2.942, 3.284, 12.677], [0.785, 9.589, 13.54], [8.545, 7.534, 8.365], [8.108, 5.898, 21.598], [3.004, 7.202, 19.809], [2.856, 7.018, 21.895], [3.341, 2.422, 14.971], [2.269, 5.026, 14.841], [9.858, 1.766, 21.896], [6.247, 5.256, 17.809], [8.106, 8.425, 21.406], [6.438, 9.798, 19.782], [4.606, 4.434, 22.995], [4.598, 3.177, 21.412], [6.356, 8.39, 23.358], [2.856, 1.769, 21.896], [9.62, 7.257, 19.719], [6.358, 7.016, 21.89], [4.605, 9.683, 22.993], [2.859, 5.584, 23.425], [4.692, 2.969, 17.267], [8.827, 1.306, 14.709], [1.103, 8.424, 21.409], [7.942, 6.141, 18.873], [4.519, 9.418, 19.494], [5.756, 8.125, 16.304], [6.359, 5.582, 23.419], [1.104, 3.175, 21.414], [1.094, 5.774, 18.529], [4.436, 6.071, 18.797], [6.357, 1.766, 21.895], [9.857, 3.139, 23.367], [2.854, 8.391, 23.364], [6.356, 0.33, 23.422], [2.857, 0.332, 23.423], [4.606, 0.652, 21.603], [8.106, 3.174, 21.411], [6.39, 2.242, 19.772], [1.362, 3.961, 19.353], [8.248, 2.517, 19.005], [1.227, 0.75, 18.722], [1.587, 6.195, 16.556], [2.089, 0.324, 16.9], [10.019, 1.846, 19.759], [1.106, 9.68, 22.994], [8.107, 9.679, 22.992], [9.857, 0.329, 23.423], [3.568, 6.008, 17.099], [2.157, 7.555, 15.066], [6.309, 6.611, 19.878], [8.276, 9.321, 19.226], [7.755, 7.946, 17.907], [8.107, 0.65, 21.605], [3.971, 1.03, 16.378], [4.491, 2.57, 19.21], [9.856, 8.388, 23.361], [1.114, 8.014, 19.225], [3.392, 4.359, 19.34], [8.108, 4.432, 22.992], [4.945, 8.065, 18.134], [9.855, 5.582, 23.421], [1.584, 8.164, 17.296], [1.107, 4.431, 22.998], [2.663, 1.896, 19.826], [6.355, 3.142, 23.363], [2.449, 9.747, 19.43], [1.107, 0.648, 21.604], [1.108, 5.896, 21.605], [2.855, 3.141, 23.368], [9.858, 7.015, 21.892], [4.598, 8.426, 21.409], [10.379, 9.708, 19.009], [4.606, 5.9, 21.604], [6.961, 9.54, 15.837], [10.127, 6.275, 16.05], [8.889, 4.39, 18.911], [6.113, 3.891, 16.698], [4.916, 2.836, 13.755], [5.704, 1.473, 15.192], [8.234, 0.547, 18.029], [2.53, 1.287, 10.949], [10.639, 0.447, 12.919], [7.258, 6.753, 15.52], [4.176, 9.489, 16.003], [9.304, 2.56, 12.424], [5.13, 1.674, 12.212], [7.45, 2.802, 17.082], [6.295, 6.064, 13.928], [9.179, 7.373, 14.785], [1.195, 2.762, 17.915], [2.044, 3.394, 14.252], [7.536, 0.927, 16.083], [4.743, 6.912, 14.733], [6.038, 4.219, 14.941], [2.337, 9.166, 15.911], [3.052, 6.464, 14.113], [4.52, 0.666, 18.329]]}, "run_times": ["melt and quench of 2 cells with the learned potential PET-MAD, 64 runs (166 atoms): 2,160 to 4,729 s each on 4 vCPUs (Intel Xeon).", "r²SCAN relaxation, 128 runs (166 atoms): 83 to 837 s each on 16 vCPUs (AMD EPYC, Intel Xeon).", "HSE06 single point, 4 runs (166 atoms): 379 to 714 s each on 16 vCPUs (AMD EPYC, Intel Xeon)."]}